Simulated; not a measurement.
{"formula": "Y6PdAu5", "space_group": "Cmmm", "property": "Mössbauer parameters", "of": {"nucleus": "197Au"}, "method": {"name": "r²SCAN", "program": "dft", "known_error": "Those of linear gold(I) were 11 to 38% too small, and those of square-planar gold(III) up to 1.9 mm/s off, most of all where the measured one is near zero."}, "notes": ["Spin–orbit coupling is left out, which can move the gradients at and beside Au. In our tests it moved some heavy elements' by next to nothing, and Bi's in Bi₂Se₃ by over half.", "Where the asymmetry is near 1, the signs and Vzz's axis say little.", "The line was fitted to shifts from −1.47 to +2.45 mm/s, so one outside that range may be further off."], "caution": "Some of these results are doubtful; see the notes after them.", "values": {"sites": {"Au1": {"isomer_shift_mm_per_s": null, "quadrupole_splitting_mm_per_s": 0.26, "Vzz_1e21_V_per_m2": 2.24, "asymmetry": 0.81, "Vzz_axis": "along b"}, "Au2": {"isomer_shift_mm_per_s": null, "quadrupole_splitting_mm_per_s": -0.06}, "Au3": {"isomer_shift_mm_per_s": null, "quadrupole_splitting_mm_per_s": -0.05, "Vzz_1e21_V_per_m2": -0.5, "asymmetry": 0.26, "Vzz_axis": "along b"}}}, "structure": {"cell": {"a": 5.05, "b": 15.129, "c": 7.158}, "sites": [["Y", "4k", 0, 0, 0.2482], ["Y", "8n", 0, 0.3345, 0.2484], ["Pd", "2b", 0.5, 0, 0], ["Au", "2c", 0.5, 0, 0.5], ["Au", "4i", 0, 0.1642, 0], ["Au", "4j", 0, 0.1684, 0.5]], "relaxed_in": "r²SCAN", "starting_structure": "a calculated one from the Alexandria database"}, "ground_state": {"method": "r²SCAN", "program": "dft", "energy_above_hull_meV_per_atom": 43, "magnetic_order": "none"}, "notes_on_the_results": {"notes": ["The parameters are for atoms at rest. Velocities are for the γ ray of 77.3 keV. The splitting has the sign of eQVzz, for the ground level's tabulated quadrupole moment Q of +547 mb (Stone, IAEA, INDC(NDS)-0833, 2021). A site's number counts its element's sites in the structure's order.", "At Au1 the isomer shift comes out as +6.08 mm/s.", "At Au1, a coarser mesh of k-points changes the quadrupole splitting by 0.03 mm/s.", "At Au2 the isomer shift comes out as +6.13 mm/s.", "At Au2, a coarser mesh of k-points changes the quadrupole splitting by 0.03 mm/s.", "So its gradient, in 10²¹ V/m², isn't given as a value: Vzz = −0.56 along a and η = 0.25.", "At Au3 the isomer shift comes out as +6.05 mm/s.", "At Au3, a coarser mesh of k-points changes the quadrupole splitting by 0.01 mm/s.", "By Löwdin's projections in the DFT code, Au1's d orbitals hold 9.59 electrons, and dxy + dx²−y² − (dxz + dyz)/2 − dz² is 0.00, with z along the axis of Vzz; Au2's d orbitals hold 9.59 electrons, and dxy + dx²−y² − (dxz + dyz)/2 − dz² is 0.00, with z along the axis of Vzz; Au3's d orbitals hold 9.60 electrons, and dxy + dx²−y² − (dxz + dyz)/2 − dz² is 0.00, with z along the axis of Vzz. These counts move charge from anions to cations, so they compare only between sites with like neighbours, and to about 0.03 electron. A positive imbalance makes Vzz more positive, but uneven p orbitals, which aren't counted, often outweigh it.", "The isomer shift is against a source in Pt, from the density at the nucleus by a straight line that is fitted to the measured shifts of 12 sites. It misses those by nearly a fifth of their range, so the shift isn't given as a value."]}, "run_times": {"this_property": ["r²SCAN single point with electric field gradients (12 atoms, 648 k-points): 2.6 min on 4 vCPUs (Intel Xeon).", "r²SCAN single point with electric field gradients on a coarser k-mesh as a check (12 atoms, 320 k-points): 54 s on 4 vCPUs (Intel Xeon).", "r²SCAN single point (12 atoms, 320 k-points): 16 s on 16 vCPUs (AMD EPYC).", "Together these used 18 vCPU-minutes."]}}